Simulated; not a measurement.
{"formula": "AgZnInF6", "space_group": "P-31c", "property": "electric field gradients and quadrupole couplings", "method": {"name": "r²SCAN", "program": "dft", "known_error": "In our tests on 74 crystals, 83 quadrupole couplings of various elements lay typically 10% from the measured ones, and within 25% four times in five, though small ones can be far off."}, "notes": ["The gradients are for atoms at rest. Vzz is the tensor's principal value of largest size. A coupling is the size of eQVzz/h, for the isotope's tabulated quadrupole moment Q (Stone, IAEA, INDC(NDS)-0833, 2021).", "Spin–orbit coupling is left out, which can move the gradients at and beside In. In our tests it moved some heavy elements' by next to nothing, and Bi's in Bi₂Se₃ by over half.", "The remaining notes are on the crystal's structure and ground state.", "r²SCAN puts Cu's and Ag's filled d levels too high, so such a compound's gap is typically 1 to 2 eV too narrow, and can close."], "structure": {"cell": {"a": 5.514, "c": 9.975}, "sites": [["Ag", "2b", 0, 0, 0], ["Zn", "2c", "1/3", "2/3", 0.25], ["In", "2d", "2/3", "1/3", 0.25], ["F", "12i", 0.0069, 0.3722, 0.1404]], "relaxed_in": "r²SCAN", "starting_structure": "a calculated one from the Alexandria database"}, "values": {"sites": {"Ag": {"Vzz_1e21_V_per_m2": 0.53, "asymmetry": 0.0}, "Zn": {"Vzz_1e21_V_per_m2": 1.41, "asymmetry": 0.0, "isotope": "67Zn", "quadrupole_coupling_size_MHz": 4.15, "highest_NQR_line_MHz": 1.24}, "In": {"Vzz_1e21_V_per_m2": 5.34, "asymmetry": 0.0, "Vzz_axis": "along c", "isotope": "115In", "quadrupole_coupling_size_MHz": 99.7, "highest_NQR_line_MHz": 16.6}, "F": {"Vzz_1e21_V_per_m2": -7.4, "asymmetry": 0.55}}}, "ground_state": {"method": "r²SCAN", "program": "dft", "energy_above_hull_meV_per_atom": 37, "magnetic_order": "none"}, "notes_on_the_results": {"notes": ["By Löwdin's projections, In's p orbital along the axis of Vzz holds 0.30 electrons, and the two across it 0.34 each on average. These counts move charge from anions to cations, so they compare only between sites with like neighbours, and to about 0.03 electron. In our tests an imbalance of under 0.2 electron followed the gradient poorly."]}, "run_times": {"this_property": ["r²SCAN single point with electric field gradients (18 atoms, 196 k-points): 17 s on 4 vCPUs (AMD EPYC).", "r²SCAN single point (18 atoms, 196 k-points): 23 s on 4 vCPUs (AMD EPYC).", "Together these used 2.7 vCPU-minutes."]}}